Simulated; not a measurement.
{"formula": "Yb2O2Se", "space_group": "P-3m1", "property": "magnetic ground state among collinear orders", "method": {"name": "r²SCAN", "program": "dft", "known_error": "On compounds of Ce, Yb and the actinides in our tests, it told rightly whether a magnet has a net moment or is an antiferromagnet in 29 of 41, and gave moments to 30 of 43 that have no magnetic order."}, "notes": ["The moments are spins alone, and a site's is that within a sphere whose radius is about 0.4 of its atom's shortest bond.", "The values with spin–orbit coupling rest on a further run, with no atom moved and the spins started along c. All the others leave it out.", "r²SCAN binds trivalent Yb too weakly, by about 0.6 eV for each Yb atom beyond its usual error, and divalent YbCl₂ by 0.4, in our tests against measurement. It also puts Yb's filled 4f levels too high, which narrows the gap of a compound of divalent Yb or closes it.", "r²SCAN can give a metal moments that are too large, or that the real one lacks, and can choose the wrong order."], "caution": "Some of these results are doubtful; see the notes after them.", "values": {"magnetic_order": "ferromagnetic", "kind_of_order_is_decided_in_this_method": false, "net_moment_μB_per_formula_unit": 1.81, "magnetisation_T": 0.25, "site_moments_μB": {"Yb": 0.82, "O": 0.04, "Se": 0.07}, "spin_polarisation_at_fermi_level_percent": -84, "with_spin_orbit": {"sizes_of_spin_moments_μB": {"Yb": 0.74}, "net_spin_moment_μB_per_formula_unit": 1.6}, "without_it_on_the_same_k_points": {"sizes_of_spin_moments_μB": {"Yb": 0.83}, "net_spin_moment_μB_per_formula_unit": 1.8}, "list_of_orders": [{"order": "parallel spins", "energy_meV_per_magnetic_atom": 0}, {"order": "spins opposed in all of the Yb–Yb pairs at 3.53 Å, none at 4.59 Å and none at 5.92 Å", "energy_meV_per_magnetic_atom": 2.8}, {"order": "spins opposed in 2/3 of the Yb–Yb pairs at 3.53 Å, 2/3 at 4.59 Å and none at 5.92 Å", "energy_meV_per_magnetic_atom": 6.5}, {"order": "spins opposed in 1/3 of the Yb–Yb pairs at 3.53 Å, 2/3 at 4.59 Å and none at 5.92 Å", "energy_meV_per_magnetic_atom": 6.6}, {"order": "spins opposed in 1/3 of the Yb–Yb pairs at 3.53 Å, 1/3 at 4.59 Å and all at 5.92 Å", "energy_meV_per_magnetic_atom": 6.8}]}, "measured": ["Measured: ordered moment 1.6 μB (for Yb, 1.5 K)."], "structure": {"cell": {"a": 3.748, "c": 6.832}, "sites": [["Yb", "2d", "1/3", "2/3", 0.2958], ["O", "2d", "1/3", "2/3", 0.6255], ["Se", "1a", 0, 0, 0]], "relaxed_in": "r²SCAN", "starting_structure": "a measured one from the Crystallography Open Database"}, "ground_state": {"method": "r²SCAN", "program": "dft", "energy_above_hull_meV_per_atom": 0}, "notes_on_the_results": {"notes": ["By their coarse meshes of k-points, the list's energies can be several meV off.", "The polarisation is averaged over about 0.1 eV, and is negative since it favours the minority spin.", "The magnetic order is undecided, since the lowest states are too close to rank with confidence. One of them has opposed spins and no net moment, and the values are for another. The pairs that Se bridges at over 140° are Yb–Se–Yb at 5.92 Å (180°).", "This is the lowest state found from 13 collinear starts. The list's distances and energies, per Yb, are from rougher runs with fewer k-points, on the structure relaxed from parallel spins. With the full k-points, and relaxed only where that promised a gain, the best other state lies 3.5 meV per Yb higher. The list leaves out further states, from +7.7 up.", "With an open 4f shell on Yb, the crystal may really have a gap: in our tests r²SCAN left none in NaYbS₂, to which HSE06 gave 2.2 eV."]}}